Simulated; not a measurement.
{"formula": "Ce2SiBr2", "space_group": "R-3m", "property": "a calculation that gave no result", "of": {"calculation": "an absorption spectrum", "settings": {"gap": "HSE06", "wavelength": 589, "thickness": 500}}, "method": {"name": "an absorption spectrum, for the crystal as relaxed in r²SCAN+rVV10", "program": "dft"}, "notes": ["The remaining notes are on the crystal's structure and ground state.", "r²SCAN leaves the 4f electron of trivalent Ce at the Fermi level, which can make an insulator a metal. A partly filled 4f shell has several states in r²SCAN, and a calculation can end in one that is up to 0.1 eV per atom above the lowest.", "Beside the open 4f shell of trivalent Ce, Eu or Yb, the gap in r²SCAN+rVV10 usually opens at the 4f levels, and was 4 to 8 times too narrow in our tests on five oxides.", "r²SCAN+rVV10 can choose the wrong magnetic order, or give one to a crystal that really has none."], "caution": "The crystal's structure or ground state is in some doubt; see the notes after the results.", "structure": {"cell": {"a": 4.322, "c": 29.783}, "sites": [["Ce", "6c", 0, 0, 0.3899], ["Si", "3a", 0, 0, 0], ["Br", "6c", 0, 0, 0.2174]], "relaxed_in": "r²SCAN+rVV10", "starting_structure": "a calculated one from the Open Quantum Materials Database"}, "ground_state": {"method": "r²SCAN+rVV10", "program": "dft", "energy_above_hull_meV_per_atom": 11, "magnetic_order": "antiferromagnetic", "kind_of_order_is_decided_in_this_method": false}, "notes_on_the_results": {"notes": ["The electrons settled in another state when the spectrum was calculated.", "The remaining notes are on the crystal's structure and ground state.", "One compound that might be among its lowest competing phases, Ce₆Si₇Br₃ (structure by analogy, space group Pmmn, with 32 atoms in its primitive cell), went uncalculated, so the energy above the hull may be too low.", "The magnetic order is undecided, since the states that were compared may fill their orbitals differently."]}, "run_times": {"this_calculation": ["r²SCAN+rVV10 single point with independent-particle optics, stopped by an error (10 atoms, 169 k-points, 104 empty bands, spin-polarised): 38 s on 16 vCPUs (AMD EPYC).", "r²SCAN+rVV10 single point with independent-particle optics (10 atoms, 169 k-points, 1 k-point for the optics, 62 empty bands, spin-polarised): 40 s on 16 vCPUs (AMD EPYC).", "Together these used 21 vCPU-minutes."]}}